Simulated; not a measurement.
{"formula": "Ce3Cr2N6", "space_group": "I4/mmm", "property": "Bader charges", "method": {"name": "r²SCAN, with Bader's analysis of the density", "program": "our DFT code", "known_error": "In our tests on over 100 crystals, our DFT code's and VASP's mean charges of an element differed by 0.01 e in the median, and by about 0.3 e at most, in perchlorates, where our DFT code's match a calculation with all the electrons."}, "notes": ["A Bader charge is not an oxidation state: in a salt it's usually smaller, and in an alloy it also counts how the atoms share the space.", "Our own script averages the atoms' charges, and gives any maximum of the density on a bond between two like atoms of a non-metal or metalloid to those atoms.", "Electrons between the atoms, as in an electride, count as an atom's unless the density has a maximum there.", "The remaining notes are on the crystal's structure and ground state.", "r²SCAN leaves the 4f electron of trivalent Ce at the Fermi level, which can make an insulator a metal. A partly filled 4f shell has several states in r²SCAN, and a calculation can end in one that is up to 0.1 eV per atom above the lowest.", "r²SCAN can give a metal moments that are too large, or that the real one lacks, and can choose the wrong order."], "caution": "The crystal's structure or ground state is in some doubt; see the notes after the results.", "values": {"mean_charges_e": {"Ce": 1.99, "Cr": 1.56, "N": -1.51}, "mean_basin_volumes_Å3": {"Ce": 16.3, "Cr": 8.3, "N": 12.1}}, "structure": {"cell": {"a": 3.822, "c": 18.863}, "sites": [["Ce", "2a", 0, 0, 0], ["Ce", "4e", 0, 0, 0.1794], ["Cr", "4e", 0, 0, 0.4006], ["N", "4e", 0, 0, 0.2994], ["N", "8g", 0, 0.5, 0.0849]], "relaxed_in": "r²SCAN", "starting_structure": "a calculated one, made by putting other elements into a structure from the Materials Project or the Crystallography Open Database and relaxing it with the learned potential PET-OMat"}, "ground_state": {"method": "r²SCAN", "program": "our DFT code", "energy_above_hull_meV_per_atom": 0, "magnetic_order": "antiferromagnetic"}, "notes_on_the_results": {"notes": ["The remaining notes are on the crystal's structure and ground state.", "In its magnetic order, a distortion strains the crystal by up to 1.0% and shifts atoms by up to 0.04 Å, which is averaged out in the structure that is given."]}, "run_times": {"this_property": ["Our DFT code, r²SCAN single point with Bader charges (22 atoms, 400 k-points, spin-polarised): 2.4 min on 16 vCPUs (Intel Xeon)."]}}